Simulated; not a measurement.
{"formula": "LiPr2(CN2)2F3", "space_group": "C2/c", "property": "orbital make-up of the electronic states", "method": {"name": "r²SCAN, with Löwdin's projections of the states", "program": "our DFT code", "known_error": "In our tests on 61 crystals, our DFT code and VASP agreed within 0.05 eV on a centre and 1 point on a share nine times in ten, but another choice of orbitals often changes a share by 10 to 60% of itself, and typically moves a centre by 0.1 eV, or by 0.3 for an early metal's d and 0.7 for a metal's p."}, "notes": ["Our DFT code projects the states on free atoms' orbitals, made orthogonal by Löwdin's method, and our own script averages over energy, so counts and shares are approximate.", "A shell's centre is the mean energy of the middle 80% of its filled states, over all its element's atoms, and its marks are the means around their 10% and 90% points. Its count includes its share of the bonds, so a formally empty shell has one too.", "What a shell has below the lowest energy that is counted, as in the 2s bands of N, O and F, is left out, so its count can be short.", "Energies are from the valence-band top, and states are counted down to −12 eV. A shell may have gaps between its marks, so its centre is a mean and needn't be a level. Weight in a distant band can pull a mark far out, and the centre too.", "The shares of the highest filled and the lowest empty state are means over any states that are degenerate with them. Those within 0.3 eV can differ, since a flatter band nearby can outweigh that state.", "The rest of the states lies in shells that aren't named, such as most elements' outer s, or in no orbital, as between the atoms. Most metals' empty p shells aren't projected on, so their neighbours' counts and shares take in part of that weight.", "The d shell of Pr is wide enough to take in part of the neighbours' states, so its weight in the filled states can be too high.", "The remaining notes are on the crystal's structure and ground state.", "Pr is calculated as trivalent, with its 4f electrons held in the core, so their moment and levels are left out. Its PAW file is pslibrary's, regenerated with an added f projector that was set by agreement with VASP.", "Pr's filled 4f level can really lie above the anions' bands, and narrow the gap greatly.", "The gap in r²SCAN is usually too narrow, unless a real 4f level lies inside it."], "values": {"filled_shells": {"Pr 5d": {"electrons_per_atom": 1.2, "centre_eV": -4.09, "lower_mark_eV": -5.9, "upper_mark_eV": -0.6}, "C 2p": {"electrons_per_atom": 1.9, "centre_eV": -4.47, "lower_mark_eV": -5.6, "upper_mark_eV": -3.4}, "N 2p": {"electrons_per_atom": 3.9, "centre_eV": -2.79, "lower_mark_eV": -5.6, "upper_mark_eV": -0.3}, "F 2p": {"electrons_per_atom": 5.6, "centre_eV": -4.3, "lower_mark_eV": -5.4, "upper_mark_eV": -3.3}}, "shares_within_0.3_eV_of_the_valence_band_top_percent": {"N 2p": 91, "Pr 5d": 4, "F 2p": 2, "the rest": 3}, "shares_within_0.3_eV_of_the_conduction_band_bottom_percent": {"Pr 5d": 70, "C 2p": 12, "N 2p": 8, "F 2p": 2, "the rest": 7}, "shares_of_the_highest_filled_state_percent": {"N 2p": 93, "F 2p": 3, "Pr 5d": 1, "the rest": 2}, "shares_of_the_lowest_empty_state_percent": {"Pr 5d": 72, "C 2p": 11, "N 2p": 9, "F 2p": 1, "the rest": 6}}, "structure": {"cell": {"a": 11.631, "b": 6.591, "c": 8.531, "beta": 115.26}, "sites": [["Li", "4e", 0, 0.0947, 0.25], ["Pr", "8f", 0.2133, 0.4953, 0.3322], ["C", "8f", 0.0241, 0.2504, 0.9528], ["N", "8f", 0.086, 0.2017, 0.6331], ["N", "8f", 0.1364, 0.2997, 0.0362], ["F", "4e", 0, 0.3929, 0.25], ["F", "8f", 0.1862, 0.1227, 0.3654]], "relaxed_in": "r²SCAN", "starting_structure": "a calculated one from the Materials Project"}, "ground_state": {"method": "r²SCAN", "program": "our DFT code", "energy_above_hull_meV_per_atom": 0, "magnetic_order_without_4f_moments": "none"}, "run_times": {"this_property": ["Our DFT code, r²SCAN single point with density of states (24 atoms, 100 k-points, 847-point k-mesh for the density of states): 41 s on 16 vCPUs (AMD EPYC)."]}}